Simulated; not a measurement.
{"formula": "C8H12I2Se", "space_group": "C2/c", "property": "relaxed structure and formation energy", "method": {"name": "r²SCAN+rVV10", "program": "dft", "known_error": "On molecular and organic crystals with hydrogen in our tests, none with a Hubbard U, it put 14 formation energies 0.1 eV per atom below their measured enthalpies, and made volumes 5% too small, on average. Its competing phases and elements may have used any of our builds. Put on one zero, their energies agreed within 0.13 meV per atom in nine of ten, but about one magnetic run in fifty ended in another state."}, "notes": ["The values with spin–orbit coupling rest on a further run, with no atom moved. All the others leave it out.", "The hull is built from a list of measured and predicted phases of these elements, in the same method. Most of those were relaxed by a learned potential and then loosely by DFT, which in a few left the potential's cell as it was.", "The formation energy leaves out zero-point energy, which matters with so much hydrogen.", "The cohesive energy is relative to free atoms, and not to free molecules.", "An organic compound can lie far above the hull and still keep, since its bonds change only over high barriers.", "The groups are judged by their atoms' distances, and leave out bonds to metals.", "A label such as C1 counts that element's sites, in the structure's order.", "Our list of phases has no other structure of this formula, so none was compared.", "In a crystal of molecules, the gap in r²SCAN+rVV10 was typically 35 to 45% narrower than by G₀W₀ in our tests."], "values": {"formation_energy_eV_per_atom": -0.063, "energy_above_hull_meV_per_atom": 106, "cohesive_energy_eV_per_atom": 4.21, "band_gap_eV": 2.37, "gap_is_direct": true, "least_direct_gap_eV": 2.37, "density_g_per_cm3": 2.78, "volume_Å3_per_atom": 11.44, "magnetic_order": "none", "formation_energy_with_spin_orbit_eV_per_atom": -0.062, "band_gap_with_spin_orbit_eV": 2.36, "least_direct_gap_with_spin_orbit_eV": 2.36, "covalent_groups_of_non_metals_per_formula_unit": {"C8H12I2Se": 1}, "dimensions_of_bonding": 0, "is_polar": false, "nearest_neighbours_Å": {"C–H": 1.09, "C–Se": 1.98, "C–I": 2.24}, "neighbours": {"C1 and C2": "2 H at 1.09 to 1.10 Å (106 to 107° apart) and 2 C at 1.52 to 1.54 Å (C–C–C 114 to 117°)", "C3": "1 H at 1.09 Å, 2 C at 1.51 and 1.52 Å (C–C–C 119°) and 1 Se at 1.98 Å", "C4": "1 H at 1.09 Å, 2 C at 1.51 and 1.52 Å (C–C–C 118°) and 1 I at 2.24 Å", "H1, H2, H3, H4, H5 and H6": "1 C at 1.09 to 1.10 Å", "Se": "2 C at 1.98 Å (90° apart)", "I": "1 C at 2.24 Å"}, "lowest_mixture_of_other_formulas": [{"formula": "CH4", "space_group": "I-43m", "share_of_atoms": 0.652, "formation_energy_eV_per_atom": -0.258, "structure_is_from": "the Materials Project"}, {"formula": "C", "share_of_atoms": 0.217}, {"formula": "SeI3", "space_group": "C2/m", "share_of_atoms": 0.116, "formation_energy_eV_per_atom": -0.006, "structure_is_from": "OQMD"}, {"formula": "Se", "share_of_atoms": 0.015}], "energy_above_that_mixture_meV_per_atom": 106}, "measured": ["Measured at 143 K: a = 13.358 Å, b = 10.292 Å, c = 7.859 Å and β = 96.67° (Torubaev et al., New Journal of Chemistry, 2017; COD 7059093). The relaxed volume is 2.0% smaller. In the measured cell, the relaxed fractional coordinates put every atom but H within 0.06 Å of its measured place, and every H within 0.16 Å. A measured place of H is often rough, above all where it was found with X-rays, which hardly see H and put it too near the atom that it is bonded to.", "Measured: volume 11.67 Å³/atom (143 K, diffraction)."], "structure": {"cell": {"a": 13.304, "b": 10.221, "c": 7.795, "beta": 96.97}, "sites": [["C", "8f", 0.0173, 0.2252, 0.0196], ["C", "8f", 0.0741, 0.1536, 0.4206], ["C", "8f", 0.0829, 0.305, 0.1545], ["C", "8f", 0.1366, 0.2373, 0.3119], ["H", "8f", 0.0098, 0.2919, 0.5854], ["H", "8f", 0.0496, 0.0647, 0.3503], ["H", "8f", 0.0655, 0.1528, 0.9652], ["H", "8f", 0.1231, 0.1212, 0.5356], ["H", "8f", 0.1378, 0.361, 0.0913], ["H", "8f", 0.1816, 0.3088, 0.3914], ["Se", "4e", 0, 0.4423, 0.25], ["I", "8f", 0.2408, 0.3882, 0.7721]], "relaxed_in": "r²SCAN+rVV10", "before_relaxation": {"source": "a measured one from the Crystallography Open Database", "space_group": "C2/c", "cell": {"a": 13.358, "b": 10.292, "c": 7.859, "beta": 96.67}, "sites": [["C", "8f", 0.0178, 0.2264, 0.0213], ["C", "8f", 0.0733, 0.1554, 0.4196], ["C", "8f", 0.0829, 0.3063, 0.1558], ["C", "8f", 0.1365, 0.2372, 0.3111], ["H", "8f", 0.0072, 0.2851, 0.574], ["H", "8f", 0.0487, 0.0779, 0.3526], ["H", "8f", 0.0615, 0.1609, 0.9746], ["H", "8f", 0.117, 0.1246, 0.522], ["H", "8f", 0.1354, 0.3515, 0.0965], ["H", "8f", 0.1705, 0.3055, 0.3878], ["Se", "4e", 0, 0.4412, 0.25], ["I", "8f", 0.2447, 0.3868, 0.7715]]}}, "notes_on_the_results": {"notes": ["DFT reaches this structure both by itself and after a learned potential has taken the relaxation's first steps. No distortion of lower symmetry was looked for, except any that an order of spins or orbitals brings, so the crystal may be unstable against one.", "The strongest bonds, judged by their lengths, form separate C₈H₁₂SeI₂ groups, and the shortest contact between those is H–H at 2.40 Å. Between atoms other than H it is Se–I at 3.63 Å.", "The formation energy is relative to graphite, H₂ molecules, trigonal Se and solid I₂.", "No moments survive from a start with parallel spins.", "The band gap is direct, at the zone-boundary point k = (1, 0, 0). The conduction bands are as low at a point near k = (1, 0, −0.27), to within 0.01 eV. Here k is in the reciprocal axes of the conventional cell."]}, "run_times": {"relaxation_and_ground_state": ["The learned potential PET-MAD, first guess at the structure, which DFT may not use (46 atoms): 22 s on 4 vCPUs (AMD EPYC).", "r²SCAN+rVV10 single point, 2 runs (46 atoms, spin-polarised): 6 s (18 k-points) and 15 s (24 k-points) on 16 vCPUs.", "r²SCAN+rVV10 single point (46 atoms, 12 k-points): 16 s on 4 vCPUs (Intel Xeon).", "r²SCAN+rVV10 relaxation, 4 runs (46 atoms): from 8 s (12 k-points, 6 steps) to 22 s (80 k-points, 2 steps) on 16 vCPUs, summing to 68 s.", "r²SCAN+rVV10 single point with band energies, 2 runs (46 atoms, 24 k-points): 12 s (bands at 16 k-points) and 27 s (bands at 64 k-points) on 16 vCPUs (Intel Xeon).", "r²SCAN+rVV10+SOC single point with band energies (46 atoms, 12 k-points, bands at 10 k-points): 17 s on 16 vCPUs (Intel Xeon).", "Together these used 41 vCPU-minutes."]}}